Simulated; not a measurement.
{"formula": "HgGaSbTe", "space_group": "R3m", "property": "optical response and colour of a metal", "method": {"name": "r²SCAN+rVV10", "program": "dft", "known_error": "In our tests on 21 metals, its reflectance near 633 nm missed the measured one by 4 percentage points in the median, but by 19 to 28 in copper, TiN and AuAl₂, and in an earlier test by 38 in VN."}, "notes": ["The spectrum is that of independent particles, without local fields or spin–orbit coupling. The free electrons' damping isn't calculated, but taken as 0.1 eV. The transitions between bands are smeared by 0.1 eV, and their lifetimes, which would smooth peaks and dips, are left out.", "A reflectance is a flat surface's at normal incidence, and the colour is that of its mirror reflection in daylight. They and ε are means over polarisations. The film is free-standing and has that mean ε, and the sunlight is AM1.5G. The sphere is far smaller than the wavelength, and a value for a range is a mean over photon energy. The dip is the lowest clear local minimum from 390 to 750 nm, and its place is only rough."], "caution": "Some of these results are doubtful; see the notes after them.", "structure": {"cell": {"a": 4.422, "c": 22.21}, "sites": [["Hg", "3a", 0, 0, 0], ["Ga", "3a", 0, 0, 0.4921], ["Sb", "3a", 0, 0, 0.1227], ["Te", "3a", 0, 0, 0.611]], "relaxed_in": "r²SCAN+rVV10", "starting_structure": "a calculated one, made by putting other elements into a structure from the Materials Project or the Crystallography Open Database and relaxing it with the learned potential PET-OMat"}, "values": {"unscreened_plasma_energy_of_free_electrons_eV": null, "polarisation_of_plasmon_and_onset": "none, as they are those of the mean ε", "lowest_plasmon_eV": null, "interband_onset_eV": null, "reflectance_percent": {"450 nm": 37, "550 nm": 39, "633 nm": 42, "650 nm": 43}, "permittivity_at_633_nm": {"ε1": 11, "ε2": 14}, "dip_in_reflectance": {"wavelength_nm": 460, "reflectance_percent": 37}, "interband_ε2": {"0.5 eV": 2.8, "0.75 eV": 3.0, "1 eV": 3.3, "1.25 eV": 3.9, "1.5 eV": 7.5, "2 eV": 14, "3 eV": 11, "5 eV": 8.0}, "colour_CIELAB": {"L*": 69, "a*": 2, "b*": 3, "C*": 3}, "sunlight_absorbed_by_an_opaque_piece_percent": 60, "daylight_through_a_10_nm_film_percent": 34, "width_of_hyperbolic_range_eV": 0.0, "absorption_of_a_small_sphere_in_water_um2_per_um3": {"400 to 700 nm": 9.8, "700 to 1350 nm": 1.9}, "mean_interband_ε2_from_800_to_2500_nm": 3.9}, "ground_state": {"method": "r²SCAN+rVV10", "program": "dft", "energy_above_hull_meV_per_atom": 29, "magnetic_order": "none"}, "notes_on_the_results": {"notes": ["In this method it is a semimetal, whose few free carriers depend on how the Fermi level is smeared. Their plasma energy comes out about 0.1 eV (0.2 across c and 0.1 along c), which is too rough to count as a value, and the plasmon gets none either.", "Up to 8 eV, the mean ε₂ of the transitions between bands has local peaks of 15 at 1.9 eV and 19 at 3.6 eV. It is already over 1 at 0.3 eV, the lowest energy that is looked at, so no onset is given.", "At 633 nm, depending on the polarisation, it reflects 40% across c and 47% along c, a contrast of 8 points by the unrounded values.", "The absorption of a small sphere of it in water has no strong, clear peak between 0.5 and 5 eV, but rises to 66 μm² per μm³ by 5 eV. The sphere's plasmon needs ε₁ near −3.5 and a small ε₂.", "From 3.62 eV to 4.31 eV, ε₁ is negative for one polarisation and positive for another. But to count as hyperbolic it has to be larger in size than ε₂ in both, and no such range is 0.05 eV wide. Within that stretch it comes nearest at 4.02 eV, where ε is 2.3 + 12i across c and −2.2 + 12i along c.", "The remaining notes are on the crystal's structure and ground state.", "The ground state's bands, in r²SCAN+rVV10, touch or overlap only slightly, and that functional can close a real gap."]}, "run_times": {"this_property": ["r²SCAN+rVV10 single point with independent-particle optics (4 atoms, 500 k-points, 35 empty bands): 21 min on 4 vCPUs (AMD EPYC)."]}}